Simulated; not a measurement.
{"formula": "CrNi5Rh2", "space_group": "Pbam", "property": "relaxed structure and formation energy", "method": {"name": "r²SCAN", "program": "dft", "known_error": "On magnetic metals in our tests, it missed measured formation enthalpies by 0.08 eV per atom and volumes by 2% on average. Its competing phases and elements may have used any of our builds. Put on one zero, their energies agreed within 0.13 meV per atom in nine of ten, but about one magnetic run in fifty ended in another state."}, "notes": ["A learned potential took the relaxation's first steps, and DFT finished it. No distortion of lower symmetry was looked for, except any that an order of spins or orbitals brings, so the crystal may be unstable against one.", "The hull is built from a list of measured and predicted phases of these elements, in the same method. Most of those were relaxed by a learned potential and then loosely by DFT, which in a few left the potential's cell as it was.", "In our tests the cohesive energies of 22 transition metals missed by 0.4 eV per atom on average, and a compound carries its elements' errors in proportion.", "The states at the Fermi level are averaged over about 0.1 eV.", "A label such as Ni1 counts that element's sites, in the structure's order.", "The formation energy is relative to antiferromagnetic bcc Cr, ferromagnetic fcc Ni and fcc Rh.", "Our list of phases has no other structure of this formula, so none was compared.", "r²SCAN puts the magnetic metals Cr, Fe and Co too low in energy beside many of their compounds, so one that has been made can seem unstable, most of all where that element is among its competing phases. In our tests, the formation energies of CoSb, Co₂P, Zr₂Co, HfCo₂, FeGe, FeSi and Cr₃Si lay about 0.1 to 0.2 eV per atom above measured ones, but those of Pt's alloys with Cr or Fe (CrPt₃, FePt, FePt₃ and Fe₃Pt) lay about as far below.", "r²SCAN can give a metal moments that are too large, or that the real one lacks, and can choose the wrong order."], "structure": {"cell": {"a": 5.128, "b": 10.25, "c": 3.573}, "sites": [["Cr", "2a", 0, 0, 0], ["Ni", "2c", 0, 0.5, 0], ["Ni", "4g", 0.0054, 0.2495, 0], ["Ni", "4h", 0.2419, 0.6281, 0.5], ["Rh", "4h", 0.2462, 0.8764, 0.5]], "relaxed_in": "r²SCAN", "before_relaxation": {"source": "a calculated one from the Alexandria database", "space_group": "Pbam", "cell": {"a": 5.15, "b": 10.301, "c": 3.595}, "sites": [["Cr", "2a", 0, 0, 0], ["Ni", "2c", 0, 0.5, 0], ["Ni", "4g", 0.0086, 0.247, 0], ["Ni", "4h", 0.2428, 0.6272, 0.5], ["Rh", "4h", 0.2418, 0.8784, 0.5]]}}, "values": {"formation_energy_eV_per_atom": -0.001, "energy_above_hull_meV_per_atom": 57, "cohesive_energy_eV_per_atom": 4.7, "band_gap_eV": 0.0, "states_at_fermi_level_per_eV_per_atom": 1.17, "unenhanced_sommerfeld_coefficient_mJ_per_K2_per_mol_of_atoms": 2.76, "density_g_per_cm3": 9.75, "volume_Å3_per_atom": 11.74, "magnetic_order": "ferrimagnetic", "kind_of_order_is_decided_in_this_method": true, "net_moment_μB_per_formula_unit": 1.95, "dimensions_of_bonding": 3, "is_polar": false, "nearest_neighbours_Å": {"Ni–Ni": 2.52, "Cr–Rh": 2.53}, "neighbours": {"Cr": "4 Rh at 2.53 Å and 8 Ni (4 at 2.56 and 4 at 2.58 Å) [cuboctahedron]", "Ni1": "6 Ni (4 at 2.54 and 2 at 2.57 Å), 4 Rh at 2.55 Å and 2 Cr at 2.56 Å [cuboctahedron]", "Ni2": "7 Ni at 2.52 to 2.57 Å, 4 Rh at 2.55 Å and 1 Cr at 2.56 Å [cuboctahedron]", "Ni3": "6 Ni (2 at 2.52, 2 at 2.53 and 2 at 2.54 Å), 4 Rh (2 at 2.54, 1 at 2.58 and 1 at 2.59 Å) and 2 Cr at 2.58 Å [cuboctahedron]", "Rh": "2 Cr at 2.53 Å and 10 Ni at 2.54 to 2.59 Å [cuboctahedron]"}, "shortest_distances_of_other_pairs_Å": {"Cr–Cr": 3.57, "Rh–Rh": 3.57}, "lowest_mixture_of_other_formulas": [{"formula": "Ni", "share_of_atoms": 0.625}, {"formula": "CrRh3", "space_group": "Pm-3m", "share_of_atoms": 0.25, "formation_energy_eV_per_atom": -0.155, "structure_is_from": "the Materials Project"}, {"formula": "CrRh", "space_group": "P4/mmm", "share_of_atoms": 0.125, "formation_energy_eV_per_atom": -0.15, "structure_is_by_analogy": true}], "energy_above_that_mixture_meV_per_atom": 57}, "run_times": {"relaxation_and_ground_state": ["The learned potential PET-OMat, first guess at the structure, which DFT may not use (16 atoms): 8 s on 4 vCPUs (Intel Xeon).", "r²SCAN single point, 2 runs (16 atoms): 30 s (180 k-points, light settings) and 53 s (60 k-points, spin-polarised) on 4 vCPUs (Intel Xeon).", "r²SCAN single point, 13 runs (spin-polarised): from 16 s (16 atoms, 180 k-points, light settings) to 4.8 min (32 atoms, 256 k-points) on 16 vCPUs (Intel Xeon), summing to 17 min.", "r²SCAN relaxation, 3 runs (spin-polarised): from 31 s (16 atoms, 216 k-points, 5 steps) to 2.3 min (32 atoms, 108 k-points, 5 steps) on 16 vCPUs (Intel Xeon), summing to 3.5 min.", "r²SCAN single point, 3 runs (32 atoms, spin-polarised, light settings): from 1.9 min (96 k-points) to 16 min (105 k-points) on 16 vCPUs (Intel Xeon), summing to 22 min.", "r²SCAN single point (32 atoms, 96 k-points, spin-polarised, light settings): 7.0 min on 32 vCPUs (Intel Xeon).", "r²SCAN single point, with its SCF unconverged (32 atoms, 96 k-points, spin-polarised, light settings): 20 min on 16 vCPUs (Intel Xeon).", "r²SCAN relaxation, with its SCF unconverged (32 atoms, 108 k-points, spin-polarised, 1 step): 9.2 min on 16 vCPUs (Intel Xeon).", "r²SCAN relaxation (32 atoms, 108 k-points, spin-polarised, 7 steps): 31 min on 32 vCPUs (Intel Xeon).", "r²SCAN single point with band energies (16 atoms, 448 k-points, bands at 228 k-points, spin-polarised): 90 s on 16 vCPUs (Intel Xeon).", "Together these used 40 vCPU-hours."]}}